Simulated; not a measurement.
{"formula": "Hf2MnIr", "space_group": "Fm-3m", "property": "relaxed structure and formation energy", "method": {"name": "r²SCAN", "program": "our DFT code", "known_error": "On alloys and other crystals with few anions or none in our tests, it missed measured formation enthalpies by 0.05 eV per atom and volumes by 1.5% on average. Its competing phases and elements may have used any of our builds. Put on one zero, their energies agreed within 0.13 meV per atom in nine of ten, but about one magnetic run in fifty ended in another state."}, "notes": ["A learned potential took the relaxation's first steps, and DFT finished it. No distortion of lower symmetry was looked for, except any that an order of spins or orbitals brings, so the crystal may be unstable against one.", "In our tests the cohesive energies of 22 transition metals missed by 0.4 eV per atom on average, and a compound carries its elements' errors in proportion.", "The states at the Fermi level are averaged over about 0.1 eV.", "The formation energy is relative to hcp Hf, antiferromagnetic δ-Mn (lower in r²SCAN than its usual form) and fcc Ir.", "Our list of phases has no other structure of this formula, so none was compared.", "The relaxed crystal is itself among the listed phases, one from the Materials Project."], "values": {"formation_energy_eV_per_atom": -0.612, "energy_above_hull_meV_per_atom": 39, "cohesive_energy_eV_per_atom": 6.38, "band_gap_eV": 0.0, "states_at_fermi_level_per_eV_per_atom": 0.14, "unenhanced_sommerfeld_coefficient_mJ_per_K2_per_mol_of_atoms": 0.33, "density_g_per_cm3": 15.22, "volume_Å3_per_atom": 16.47, "magnetic_order": "none", "formation_energy_with_spin_orbit_eV_per_atom": -0.629, "band_gap_with_spin_orbit_eV": 0.0, "states_at_fermi_level_with_spin_orbit_per_eV_per_atom": 0.11, "dimensions_of_bonding": 3, "is_polar": false, "nearest_neighbours_Å": {"Hf–Ir": 2.78, "Hf–Mn": 2.78}, "neighbours": {"Hf": "4 Mn at 2.78 Å, 4 Ir at 2.78 Å and 6 Hf at 3.21 Å", "Mn": "8 Hf at 2.78 Å and 6 Ir at 3.21 Å", "Ir": "8 Hf at 2.78 Å and 6 Mn at 3.21 Å"}, "lowest_mixture_of_other_formulas": [{"formula": "Hf2Ir", "space_group": "Pnma", "share_of_atoms": 0.5, "formation_energy_eV_per_atom": -0.812, "structure_is_from": "OQMD"}, {"formula": "Hf2Mn3Ir", "space_group": "R-3m", "share_of_atoms": 0.5, "formation_energy_eV_per_atom": -0.49, "structure_is_from": "Alexandria"}], "energy_above_that_mixture_meV_per_atom": 39}, "structure": {"cell": {"a": 6.412}, "sites": [["Hf", "8c", 0.25, 0.25, 0.25], ["Mn", "4a", 0, 0, 0], ["Ir", "4b", 0.5, 0.5, 0.5]], "relaxed_in": "r²SCAN", "before_relaxation": {"source": "a calculated one from the Materials Project", "space_group": "Fm-3m", "cell": {"a": 6.402}, "sites": [["Hf", "8c", 0.25, 0.25, 0.25], ["Mn", "4a", 0, 0, 0], ["Ir", "4b", 0.5, 0.5, 0.5]]}}, "notes_on_the_results": {"notes": ["The values with spin–orbit coupling rest on a further run, with no atom moved. All the others leave it out. In our tests on six compounds, our DFT code and VASP differed by 0.01 eV per atom on average in the coupling's effect on the formation energy. The states vary steeply with energy near the Fermi level, so their average can be far from the density at that level itself.", "The hull is built from a list of measured and predicted phases of these elements, in the same method. Most of those were relaxed by a learned potential and then loosely by DFT, which in a few left the potential's cell as it was. Where a further search of such a phase's structure and magnetic order ended lower and lowers the hull, that result counts.", "This is the lowest state found from five collinear starts. With the two compared states relaxed and with the full k-points, this state lies 288 meV per Mn below parallel spins.", "Its electrons could fill whole bands, but these overlap the next by at least 0.74 eV."]}, "run_times": {"relaxation_and_ground_state": ["The learned potential PET-OMat, first guess at the structure, which DFT may not use (4 atoms): 9 s on 4 vCPUs (AMD EPYC).", "Our DFT code, r²SCAN single point, 6 runs: from 5 s (4 atoms, 8×8×8 k-mesh, light settings) to 27 s (8 atoms, 256 k-points, spin-polarised, light settings) on 4 vCPUs (AMD EPYC), summing to 78 s.", "Our DFT code, r²SCAN relaxation, 3 runs (4 atoms): from 11 s (8×8×8 k-mesh, 5 steps) to 15 s (8×8×8 k-mesh, spin-polarised, 6 steps) on 4 vCPUs (AMD EPYC), summing to 41 s.", "Our DFT code, r²SCAN relaxation (4 atoms, 15×15×15 k-mesh, spin-polarised, 4 steps): 13 s on 16 vCPUs (AMD EPYC).", "Our DFT code, r²SCAN single point, 2 runs (4 atoms, spin-polarised, light settings): 7 s (432 k-points) and 9 s (8×8×8 k-mesh) on 4 vCPUs (AMD EPYC).", "Our DFT code, r²SCAN single point with band energies, 4 runs (4 atoms, 9×9×9 k-mesh): from 7 s (bands at 6 k-points) to 14 s (bands at 379 k-points) on 4 vCPUs (AMD EPYC), summing to 42 s.", "Our DFT code, r²SCAN single point with density of states (4 atoms, 13×13×13 k-mesh): 13 s on 4 vCPUs (AMD EPYC).", "Our DFT code, r²SCAN+SOC single point with density of states (4 atoms, 13×13×13 k-mesh): 11 s on 16 vCPUs (AMD EPYC).", "Together these used 20 vCPU-minutes."]}}